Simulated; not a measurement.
{"formula": "RbCuCl3", "space_group": "C2/c", "property": "band gap", "method": {"name": "HSE06, without phonons or spin–orbit coupling", "program": "dft", "known_error": "In our tests on 44 magnetic insulators of 3d metals, HSE06 missed the measured gap, mostly an edge of absorption, by 0.7 eV on average, and was usually too wide."}, "notes": ["Whether the gap is direct is judged in the zone of the magnetic cell, which is twice as large as the crystal's primitive cell and folds its bands.", "Excitations within a partly filled d shell can absorb light far below this gap.", "The remaining notes are on the crystal's structure and ground state.", "A real form can lie above another if it is made at high pressure or temperature. DFT can also misrank two forms, as r²SCAN puts rutile above anatase, and hcp Co above bcc.", "r²SCAN+rVV10 can choose the wrong magnetic order, or give one to a crystal that really has none."], "caution": "The crystal's structure or ground state is in some doubt; see the notes after the results.", "structure": {"cell": {"a": 11.945, "b": 6.84, "c": 12.099, "beta": 90.53}, "sites": [["Rb", "8f", 0.1669, 0.4795, 0.3733], ["Cu", "4a", 0, 0, 0], ["Cu", "4e", 0, 0.9571, 0.25], ["Cl", "8f", 0.0745, 0.2025, 0.1377], ["Cl", "8f", 0.0847, 0.2764, 0.6434], ["Cl", "8f", 0.1645, 0.0181, 0.9052]], "relaxed_in": "r²SCAN+rVV10", "starting_structure": "a calculated one from the Materials Project"}, "values": {"band_gap_eV": 2.68, "gap_type": "indirect", "least_direct_gap_eV": 2.72, "sizes_of_the_largest_moments_within_atomic_spheres_μB": {"Cu": 0.66, "Cl": 0.13}}, "ground_state": {"method": "r²SCAN+rVV10", "program": "dft", "energy_above_hull_meV_per_atom": 15, "band_gap_eV": 0.93, "magnetic_order": "antiferromagnetic"}, "notes_on_the_results": {"notes": ["The remaining notes are on the crystal's structure and ground state.", "The crystal lies 15 meV per atom above another structure of this formula, one from the Materials Project in space group I4/mcm."]}, "run_times": {"this_property": ["HSE06 single point with band energies (40 atoms, 6 k-points, bands at 8 k-points, spin-polarised): 2.9 min on 32 vCPUs (AMD EPYC)."]}}